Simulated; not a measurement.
{"formula": "Pd3CuAl2", "space_group": "P4/mmm", "property": "plasma frequency and Fermi velocity", "method": {"name": "r²SCAN", "program": "The DFT code and BoltzTraP2 26.3.1", "known_error": "In our tests on 28 metals, its plasma frequencies missed the measured ones by 13% in the median and were mostly too high, most of all in the magnets Fe and FeSn, at 1.7 and 2.6 times the measured."}, "notes": ["BoltzTraP2 interpolated the bands from 576 irreducible k-points. The sums over the Fermi surface are at 300 K, without spin–orbit coupling. The plasma frequency is Drude's, unscreened. All electrons are taken to have one mean free path λ, which isn't calculated. Correlations that make electrons heavier are left out."], "structure": {"cell": {"a": 3.045, "c": 8.935}, "sites": [["Pd", "1a", 0, 0, 0], ["Pd", "2g", 0, 0, 0.3311], ["Cu", "1d", 0.5, 0.5, 0.5], ["Al", "2h", 0.5, 0.5, 0.1739]], "relaxed_in": "r²SCAN", "starting_structure": "a calculated one from the Alexandria database"}, "values": {"plasma_frequency_eV": 6.82, "rms_fermi_velocity_1e5_m_per_s": 8.53, "resistivity_times_mean_free_path_1e-16_ohm_m2": 9.38, "lowest_plasma_frequency_eV": 6.65, "highest_plasma_frequency_eV": 6.9, "resistivity_times_mean_free_path_along_best_axis_1e-16_ohm_m2": 9.19, "resistivity_times_mean_free_path_along_worst_axis_1e-16_ohm_m2": 9.8}, "ground_state": {"method": "r²SCAN", "program": "dft", "energy_above_hull_meV_per_atom": 30, "magnetic_order": "none"}, "notes_on_the_results": {"notes": ["The plasma frequency is 6.90 eV in the ab plane and 6.65 along c, with a root mean square of 6.82. On their own k-mesh, these sums have 0.34 states per eV and atom at the Fermi level.", "The resistivity times λ is 9.19 × 10⁻¹⁶ Ω m² in the ab plane and 9.80 along c, with a harmonic mean of 9.38."]}, "run_times": {"this_property": ["r²SCAN single point with band energies, 4 runs (6 atoms, 486 k-points): from 12 s (bands at 98 k-points) to 24 s (bands at 320 k-points) on 4 vCPUs (AMD EPYC), summing to 71 s.", "r²SCAN single point with band energies (6 atoms, 486 k-points, bands at 576 k-points): 9 s on 16 vCPUs (AMD EPYC).", "BoltzTraP2, band interpolation and Boltzmann transport, 3 runs (6 atoms, 6 bands): from 12 s (234 irreducible k-points) to 15 s (576 irreducible k-points) on 4 vCPUs (AMD EPYC), summing to 40 s.", "Together these used 9.8 vCPU-minutes."]}}